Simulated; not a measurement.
{"formula": "C12H20CoN6O8S2", "space_group": "C2/m", "property": "magnetic ordering temperature, exchange couplings and magnons", "method": {"name": "r²SCAN+rVV10 fit to collinear orders' energies, with a classical Monte Carlo", "program": "The DFT code and UppASD 6.0.2", "known_error": "On insulators in our tests, it came within a quarter of the measured ordering temperature for 8 of 17, and was mostly too high."}, "notes": ["These values belong to the calculated collinear order, which may well not be the real one, and another order would have others.", "The couplings are from the energies of collinear orders, with the relaxed crystal held. 10 runs were made, in cells of up to 98 atoms. The k-meshes have 12 to 15 points.", "The model leaves out anisotropy, which can hold a collinear order against a small gain.", "The Curie–Weiss temperature is much rougher than an ordering temperature, and can have the wrong sign where couplings compete.", "A coupling's neighbours are the number of such pairs that an atom of its first site has, on average.", "With the same couplings, quantum spins S would have mean-field and Curie–Weiss temperatures (S + 1)/S times as large as these classical ones.", "The remaining notes are on the crystal's structure and ground state.", "Without a U, the gap in r²SCAN+rVV10 of a compound with moments on an open d shell can be several times too narrow.", "r²SCAN+rVV10 can choose the wrong magnetic order, or give one to a crystal that really has none."], "caution": "Some of these results are doubtful; see the notes after them.", "values": {"curie_temperature_K": null, "mean_field_temperature_K": null, "curie_weiss_temperature_K": -0.62, "model_keeps_the_order": false, "magnon_bandwidth_meV": null, "mean_spins_with_what_they_induce_μB": {"Co": 3.0}, "chief_couplings": [{"pair": "Co–Co", "distance_Å": 6.51, "neighbours": 2, "J_meV": -0.04}, {"pair": "Co–Co", "distance_Å": 8.98, "neighbours": 4, "J_meV": -0.02}]}, "structure": {"cell": {"a": 16.73, "b": 6.512, "c": 9.972, "beta": 112.3}, "sites": [["Co", "2a", 0, 0, 0], ["C", "4i", 0.1047, 0, 0.4606], ["C", "4i", 0.1845, 0, 0.5921], ["C", "4i", 0.2049, 0, 0.179], ["C", "4i", 0.2466, 0, 0.847], ["C", "4i", 0.2665, 0, 0.5912], ["C", "4i", 0.3278, 0, 0.8448], ["O", "4i", 0.0993, 0, 0.7257], ["O", "4i", 0.4138, 0, 0.7098], ["O", "8j", 0.0314, 0.2339, 0.8825], ["N", "4i", 0.1288, 0, 0.1295], ["N", "4i", 0.1757, 0, 0.7227], ["N", "4i", 0.3374, 0, 0.716], ["H", "4i", 0.1193, 0, 0.3632], ["H", "4i", 0.2357, 0, 0.947], ["H", "4i", 0.2793, 0, 0.4924], ["H", "4i", 0.3856, 0, 0.9425], ["H", "8j", 0.0151, 0.32, 0.1838], ["H", "8j", 0.0639, 0.1794, 0.8269], ["H", "8j", 0.0656, 0.1345, 0.4607], ["S", "4i", 0.3099, 0, 0.246]], "relaxed_in": "r²SCAN+rVV10", "starting_structure": "a measured one from the Crystallography Open Database"}, "ground_state": {"method": "r²SCAN+rVV10", "program": "dft", "energy_above_hull_meV_per_atom": 340, "magnetic_order": "ferromagnetic", "kind_of_order_is_decided_in_this_method": false}, "notes_on_the_results": {"notes": ["They are fitted to E = −Σ J e·e over pairs of unit vectors, so a positive J favours parallel spins. There are 3 couplings, out to 10.0 Å, which take in those of longer bonds. Of the couplings, 1 is too small to tell from none, and taken as none. The fit misses the energies by 0.00 meV per spin, where those energies span 0.12 meV per spin. One of the orders lies 0.12 meV per spin below the calculated order.", "All of one atom's couplings add up to: Co −0.16 meV.", "Cooled in UppASD, the model ends in a spiral or canted state, 0.12 meV per spin below this order. In that state the Co–Co pairs at 6.51 Å that are parallel in this order have a mean cosine of −0.85, and the Co–Co pairs at 8.98 Å that are parallel in this order have a mean cosine of −0.28.", "In a classical Monte Carlo (UppASD) the cooled state orders at 0.09 K, against 0.33 K in mean field. Since that state isn't the collinear order that was calculated, neither of its temperatures is given as a value. In one direction its order has next to no stiffness, since its layers or chains are hardly coupled or since couplings cancel, and a lone layer or chain of such spins never quite orders. So the Monte Carlo's figure is only an estimate: the temperature at which the order spreads across the finite sample that was simulated, or across one of its layers. Whether and where the real crystal orders would depend on its anisotropy and on quantum fluctuations, which are left out.", "The remaining notes are on the crystal's structure and ground state.", "Its volume ends 7% smaller than in the measured structure from which it began. The calculation leaves out thermal and zero-point expansion.", "The magnetic order is undecided, since the lowest states are too close to rank with confidence."]}, "run_times": {"this_property": ["r²SCAN+rVV10 single point, 10 runs (98 atoms, spin-polarised): from 19 s (12 k-points) to 46 s (15 k-points) on 16 vCPUs, summing to 5.4 min.", "UppASD, classical Heisenberg Monte Carlo temperature scan with the model's ground state (1 spin and 3 couplings per cell, supercells of some thousands of spins): 28 s on 16 vCPUs (Intel Xeon).", "Together these used 93 vCPU-minutes."]}}